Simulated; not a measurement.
{"title": "On InF₃(01-12), one In atom takes 1 acnac in exchange for the surface's halide", "sort": "ligand exchange", "process": "A model of a step in thermal atomic layer etching. Materials and reagents are varied systematically, so this pair needn't be a known or workable etch.", "surface": "InF₃(01-12). The reacting atom is one of the top In atoms, chosen for its low coordination. It starts with 6 F as neighbours, of which no F is terminal.", "notation": "Each energy is that of its equation's right side less the left, so it's negative where energy is released. What isn't in square brackets is a gas. acnac is 4-iminopent-2-en-2-olate.", "series": [{"series": "On fluorides and fluorinated surfaces, a metal atom takes 1 acnac in exchange for the surface's halide", "what_changes": "the surface", "here": "InF₃(01-12)"}, {"series": "On InF₃(01-12), one In atom takes 1 of an anionic ligand in exchange for the surface's halide", "what_changes": "the ligand", "here": "acnac"}, {"series": "On InF₃(01-12), one In atom takes one acnac after another", "what_changes": "their number", "here": 1}], "method": {"slab": "The slab was cut from the crystal, at r²SCAN+rVV10's lattice, as a stoichiometric and nonpolar one whose ending the learned potential PET-MAD chose. Both its sides were relaxed in r²SCAN+rVV10 before its lowest atoms were held. As it relaxed, the face rebuilt itself, so that its top octahedra share edges in pairs, and none has a terminal F. For this record DFT relaxed all but the 24 held atoms of the slab's 96 (In₂₄F₇₂), in a periodic cell of 11.46 by 11.74 Å at 61° (1.17 nm²) that is 30 Å high.", "dft": "Plane-wave PAW DFT in our DFT code, with a cutoff of 570 eV (around which the plane waves fade out), the Γ point alone, Gaussian smearing of 0.02 eV and a dipole correction. Each gas is one molecule in a box, at the same cutoff. Structures were converged on r²SCAN+rVV10's own forces, to 0.03 eV/Å unless a doubt says otherwise, by our optimiser, in which a learned potential only chooses the next point. Each energy is then a single point with a search for lower electronic states, magnetic ones included. The values in HSE06-D3(BJ), rev-vdW-DF2, RPBE and ωB97M-V are such single points on r²SCAN+rVV10's structures, and not those methods' own minima or saddles. RPBE has no dispersion term, so can put a state that dispersion binds, as it does a large adsorbed molecule, far too high.", "search": "Each changed surface was searched with the potential PET-MAD-S 1.6, learned from r²SCAN without spin, with D3(BJ) added, in 144 to 480 relaxations from random starts, short hot dynamics, ligands placed anew and hops of anions. Only forms in which every ligand is whole and bonded to the reacting atom, and no other metal atom has moved by over 1.6 Å, were counted. Those counts include a deeper search, from new starts and with more moves of anions, for the surface without its In atom and 3 F. The vacancy was also searched without the limit on moves, which found nothing over 0.1 eV below the given form. More starts were then made from these states' forms and their relatives' (with other ligands, or more or fewer, on this slab or a like one), and most were first relaxed and ranked with a second learned potential. Such a start led DFT to the given form of [the surface without its In atom and 3 F]. This record's counts and times leave out that ranking, and the starts that weren't kept. Molecules' shapes and spins were searched with the learned potential OrbMol-v2. DFT relaxed the lowest one or few of each, and its own lowest is given. A lower form may exist.", "crystal": "The bulk crystal is InF₃ in the space group R-3c, relaxed in r²SCAN+rVV10, with a 5×5×5 mesh of k-points."}, "known_errors": ["This sort missed our check against the temperatures at which chlorosilanes and TiCl₄ begin to etch fluoride powders, which tests only an order. Over 17 cases, the energy of an atom's whole removal from one flat face in r²SCAN+rVV10 put 28 of 38 like pairs (74%) in the measured order, where the mark was 75% and chance gives 50%. Those cases rest on seven slabs, and no other ligand or sort of surface was tested.", "A search with twice the effort and another seed led DFT to a form of one of the changed surfaces over 0.1 eV lower in 11 of 46 repeated cases (by up to 1.33 eV). Those repeats were made without any deeper search. On halides, slabs with 1.5 to 2.1 times the atoms changed 12 cases' energies by 0.076 eV on average (2.1% of their mean size), and by at most 0.22. VASP, on the same structures and where it found the same total moments, changed 26 cases' energies by 0.035 eV on average (1.3% of their mean size), and by at most 0.18. A finer k-mesh changed 24 cases' energies by 0.007 eV on average (0.2% of their mean size), and by at most 0.08.", "With two or more ligands on the atom, one search alone can miss a far lower form. ", "Molecules and crystals passed our check of the changes between like cases, against measured or tabulated enthalpies, which include the vibrations that these energies lack. r²SCAN+rVV10's mean errors, with their shares of the enthalpies' mean size, were 0.17 eV (5%) for 19 sublimations of halides, 0.10 eV (9%) for 13 gaseous dimers and adducts, 0.31 eV (33%) for 9 gas reactions that each exchange two to four F for Cl (half of it from InF₃ alone) and 0.33 eV (35%) for 4 reactions that form gaseous acetylacetonates. In the first two groups its values mostly lie above the enthalpies. On r²SCAN+rVV10's structures the four shares were 4, 8, 50 and 52% in HSE06-D3(BJ); 11, 10, 39 and 46% in rev-vdW-DF2; 43, 42, 41 and 53% in RPBE; 4, 5, 35 and 24% in ωB97M-V.", "Energies are electronic ones, extrapolated to no smearing, with no zero-point, thermal or entropy terms and no spin–orbit coupling. They hold for this slab and coverage, and the slab's size wasn't varied for this case.", "These are differences between minima. No barrier was calculated, nor any decomposition of the ligands, and each gas is the one written molecule, though some would condense or form larger ones."], "values": [{"quantity": "energy to take up the last ligand from its acid", "definition": "[the starting surface] + Hacnac → [the surface with 1 acnac on its In atom and 1 F fewer] + HF", "eV": {"r²SCAN+rVV10": -0.46, "HSE06-D3(BJ)": -0.48, "rev-vdW-DF2": -0.41, "RPBE": 0.3, "ωB97M-V": -0.52}, "agreement": "The 4 methods with dispersion agree on the sign, and span 0.11 eV, or 24% of r²SCAN+rVV10's value. RPBE, without dispersion, has the opposite sign to r²SCAN+rVV10."}, {"quantity": "energy for the atom to leave with its ligands", "definition": "[the surface with 1 acnac on its In atom and 1 F fewer] → [the surface without its In atom and 3 F] + InF₂(acnac)", "eV": {"r²SCAN+rVV10": 4.36, "HSE06-D3(BJ)": 3.91, "rev-vdW-DF2": 3.44, "RPBE": 1.57, "ωB97M-V": 4.2}, "agreement": "The 4 methods with dispersion agree on the sign, and span 0.92 eV, or 21% of r²SCAN+rVV10's value. RPBE, without dispersion, has the same sign as r²SCAN+rVV10."}, {"quantity": "energy for the atom to leave as its plain halide", "definition": "[the starting surface] → [the surface without its In atom and 3 F] + InF₃", "eV": {"r²SCAN+rVV10": 4.86, "HSE06-D3(BJ)": 4.41, "rev-vdW-DF2": 3.85, "RPBE": 2.49, "ωB97M-V": 4.68}, "agreement": "The 4 methods with dispersion agree on the sign, and span 1.01 eV, or 21% of r²SCAN+rVV10's value. RPBE, without dispersion, has the same sign as r²SCAN+rVV10."}, {"quantity": "energy of the whole removal from this site", "definition": "[the starting surface] + Hacnac → [the surface without its In atom and 3 F] + InF₂(acnac) + HF", "eV": {"r²SCAN+rVV10": 3.89, "HSE06-D3(BJ)": 3.43, "rev-vdW-DF2": 3.03, "RPBE": 1.87, "ωB97M-V": 3.68}, "agreement": "The 4 methods with dispersion agree on the sign, and span 0.86 eV, or 22% of r²SCAN+rVV10's value. RPBE, without dispersion, has the same sign as r²SCAN+rVV10."}, {"quantity": "energy of the whole removal from the bulk crystal", "definition": "[one In atom's share of the bulk crystal] + Hacnac → InF₂(acnac) + HF", "eV": {"r²SCAN+rVV10": 2.7, "HSE06-D3(BJ)": 2.35, "rev-vdW-DF2": 2.12, "RPBE": 1.32, "ωB97M-V": 2.51}, "agreement": "The 4 methods with dispersion agree on the sign, and span 0.58 eV, or 21% of r²SCAN+rVV10's value. RPBE, without dispersion, has the same sign as r²SCAN+rVV10."}], "states": {"about": "All of these are r²SCAN+rVV10's, unless a key names another method. An atom's number is its place in the cell, and a bonded neighbour is any atom within about 1.3 times the sum of the covalent radii. A slab's gap and edges are those of the whole thin slab at its k-points, surface states and underside included, so they aren't the material's own. Where a molecule has no bound empty level, its LUMO is a state of its box. The dipole is the whole cell's, and is positive where its positive end is on top. Numbers differ from state to state. Positions are those of the reacting atom, its ligands and their bonded neighbours, or of the atoms around a vacancy, with the vacuum along +z.", "each": [{"state": "the starting surface", "formula": "In₂₄F₇₂", "bonded_neighbours_Å": {"In22": "F41 2.08, F42 2.08, F74 2.09, F86 2.09, F88 2.10, F91 2.13"}, "bonds_that_tie_it_to_the_surface_Å": {"In22": [2.08, 2.08, 2.09, 2.09, 2.1, 2.13]}, "bader_charges_e": {"In22": 2.23}, "gap_eV": {"r²SCAN+rVV10": 4.75, "HSE06-D3(BJ)": 6.19}, "band_edges_from_the_vacuum_eV": {"r²SCAN+rVV10": {"highest_filled": -9.62, "lowest_empty": -4.87}, "HSE06-D3(BJ)": {"highest_filled": -10.73, "lowest_empty": -4.55}}, "dipole_e_Å": -0.01, "positions_Å": "In22 2.01 -0.08 14.93; F41 0.46 1.10 15.64; F42 1.37 0.62 13.08; F74 3.32 1.38 15.64; F86 3.42 -1.03 13.72; F88 0.45 -1.48 14.90; F91 3.22 -1.28 16.20"}, {"state": "the surface with 1 acnac on its In atom and 1 F fewer", "formula": "In₂₄C₅H₈NOF₇₁", "other_starts_relaxed_by_dft_lie_higher_by_eV": [0.11, 0.23, 0.25], "bonded_neighbours_Å": {"In22": "F42 2.05, F85 2.07, F41 2.08, F87 2.11, F74 2.14, O96 2.12"}, "bonds_that_tie_it_to_the_surface_Å": {"In22": [2.05, 2.07, 2.08, 2.11, 2.14]}, "ligands'_bonds_to_metal_atoms_Å": ["acnac: O96–In22 2.12, O96–In24 2.49, N102–In24 2.15"], "rise_from_its_starting_place_Å": -0.01, "bader_charges_e": {"In22": 2.2, "O96": -1.24, "N102": -1.28, "sum over the ligands": -0.52}, "gap_eV": {"r²SCAN+rVV10": 2.11, "HSE06-D3(BJ)": 2.9}, "band_edges_from_the_vacuum_eV": {"r²SCAN+rVV10": {"highest_filled": -5.72, "lowest_empty": -3.62}, "HSE06-D3(BJ)": {"highest_filled": -6.18, "lowest_empty": -3.28}}, "dipole_e_Å": 0.78, "positions_Å": "In22 1.91 -0.06 14.93; In24 4.47 -2.51 15.08; F41 0.32 1.06 15.64; F42 1.39 0.63 13.06; F74 3.25 1.46 15.60; F85 3.52 -0.98 14.00; F87 0.37 -1.51 14.85; O96 2.88 -1.17 16.46; C97 2.86 -0.92 17.73; C98 1.67 -0.17 18.24; C99 3.88 -1.28 18.58; C100 5.11 -1.87 18.20; C101 6.14 -2.01 19.29; N102 5.41 -2.28 17.00; H103 1.67 0.84 17.83; H104 1.66 -0.10 19.33; H105 0.75 -0.65 17.90; H106 3.76 -1.04 19.62; H107 5.73 -2.58 20.13; H108 7.04 -2.51 18.93; H109 6.41 -1.03 19.67; H110 6.36 -2.66 16.94"}, {"state": "Hacnac", "formula": "C₅H₉NO", "bonded_neighbours_Å": {"H1": "N8 1.02"}, "bader_charges_e": {"H1": 0.51, "O2": -1.21, "N8": -1.28}}, {"state": "HF", "formula": "HF", "bonded_neighbours_Å": {"H1": "F2 0.92"}, "bader_charges_e": {"H1": 0.72, "F2": -0.72}}, {"state": "the surface without its In atom and 3 F", "formula": "In₂₃F₆₉", "other_starts_relaxed_by_dft_lie_higher_by_eV": [0.22, 0.49, 0.71, 0.75], "bonded_neighbours_Å": {"F41": "In21 2.05, In8 2.10", "In21": "F40 1.93, F34 2.05, F41 2.05, F81 2.09, F69 2.09", "F40": "In21 1.93", "F84": "In9 2.07, In23 2.17", "F72": "In20 2.10, In17 2.14", "In23": "F59 2.07, F75 2.09, F68 2.10, F87 2.10, F74 2.15, F84 2.17", "F87": "In23 2.10, In9 2.14", "In9": "F84 2.07, F77 2.09, F82 2.10, F88 2.10, F43 2.10, F87 2.14"}, "gap_eV": {"r²SCAN+rVV10": 3.93, "HSE06-D3(BJ)": 5.39}, "dipole_e_Å": -0.36, "positions_Å": "In9 -5.19 -0.58 14.92; In21 -0.12 1.24 14.42; In23 -7.16 -3.26 14.96; F40 -0.06 1.31 16.34; F41 1.30 0.51 13.12; F72 3.00 3.24 15.85; F84 -6.94 -1.30 14.07; F87 -6.02 -2.05 16.24"}, {"state": "InF₂(acnac)", "formula": "InC₅H₈NOF₂", "bonded_neighbours_Å": {"In1": "F3 1.95, F2 1.95, O4 2.08, N10 2.12"}, "bader_charges_e": {"In1": 2.0, "F2": -0.73, "F3": -0.73, "O4": -1.23, "N10": -1.3}, "homo_lumo_gap_eV": {"r²SCAN+rVV10": 3.73, "HSE06-D3(BJ)": 4.53}, "positions_Å": "In1 7.38 9.31 9.11; F2 6.67 10.39 10.57; F3 6.04 8.55 7.92; O4 8.83 10.36 8.04; C5 10.08 10.04 7.97; C6 10.90 10.98 7.14; C7 10.69 8.95 8.58; C8 10.12 7.97 9.40; C9 11.04 6.92 9.97; N10 8.84 7.91 9.74; H11 10.47 11.02 6.13; H12 10.82 11.99 7.55; H13 11.94 10.69 7.08; H14 11.75 8.85 8.40; H15 11.52 7.32 10.87; H16 10.50 6.02 10.23; H17 11.83 6.68 9.26; H18 8.62 7.12 10.34"}, {"state": "InF₃", "formula": "InF₃", "bonded_neighbours_Å": {"In1": "F4 1.92, F3 1.92, F2 1.92"}, "bader_charges_e": {"In1": 2.05, "F4": -0.68}}]}, "run_times": ["r²SCAN+rVV10 relaxation in our DFT code, with the learned potential PET-MAD choosing the steps, 15 runs (92 to 110 atoms): 27 to 193 s each on 16 vCPUs (AMD EPYC, AMD EPYC 9755, Intel Xeon).", "r²SCAN+rVV10 single point in our DFT code, with a search for lower electronic states, 15 runs (92 to 110 atoms): 34 to 131 s each on 16 vCPUs (AMD EPYC, AMD EPYC 9755, Intel Xeon 6975P-C).", "search for low forms with the learned potential PET-MAD and D3(BJ), 5 runs (92 to 110 atoms): 1,733 to 2,732 s each on 16 vCPUs (AMD EPYC).", "search for low forms with the learned potential PET-MAD and D3(BJ) (96 atoms): 1,426 s on 32 vCPUs (AMD EPYC).", "rev-vdW-DF2 single point in our DFT code, with a search for lower electronic states, 4 runs (92 to 110 atoms): 29 to 90 s each on 16 vCPUs (AMD EPYC, AMD EPYC 9755, Intel Xeon 6975P-C).", "RPBE single point in our DFT code, with a search for lower electronic states, 4 runs (92 to 110 atoms): 19 to 54 s each on 16 vCPUs (AMD EPYC, AMD EPYC 9755).", "HSE06-D3(BJ) single point in our DFT code, with a search for lower electronic states, 2 runs (92 to 96 atoms): 15 s each on one H200.", "ωB97M-V single point in our DFT code, with a search for lower electronic states, 2 runs (92 to 96 atoms): 20 to 52 s each on one H200.", "HSE06-D3(BJ) single point in our DFT code, with a search for lower electronic states, 2 runs (92 to 110 atoms): 12 to 16 s each on one H100.", "ωB97M-V single point in our DFT code, with a search for lower electronic states, 2 runs (92 to 110 atoms): 25 to 32 s each on one H100.", "search for a molecule's low forms with the learned potential OrbMol-v2, 4 runs (2 to 18 atoms): 16 to 97 s each on 8 vCPUs (AMD EPYC, Intel Xeon).", "r²SCAN+rVV10 relaxation of a molecule in our DFT code, with the learned potential OrbMol-v2 choosing the steps, 4 runs (2 to 18 atoms): 12 to 71 s each on 16 vCPUs (AMD EPYC, Intel Xeon).", "r²SCAN+rVV10 single point of a molecule in our DFT code, with a search for lower electronic states, 3 runs (2 to 16 atoms): 32 to 53 s each on 8 vCPUs (AMD EPYC).", "rev-vdW-DF2 single point of a molecule in our DFT code, with a search for lower electronic states, 3 runs (2 to 16 atoms): 18 to 33 s each on 8 vCPUs (AMD EPYC).", "RPBE single point of a molecule in our DFT code, with a search for lower electronic states, 3 runs (2 to 16 atoms): 9 to 18 s each on 8 vCPUs (AMD EPYC).", "HSE06-D3(BJ) single point of a molecule in our DFT code, with a search for lower electronic states (16 atoms): 19 s on one H200.", "ωB97M-V single point of a molecule in our DFT code, with a search for lower electronic states (16 atoms): 20 s on one H200.", "HSE06-D3(BJ) single point of a molecule in our DFT code, with a search for lower electronic states, 2 runs (2 to 4 atoms): 19 to 23 s each on 8 vCPUs (AMD EPYC).", "ωB97M-V single point of a molecule in our DFT code, with a search for lower electronic states, 2 runs (2 to 4 atoms): 58 to 66 s each on 8 vCPUs (AMD EPYC).", "r²SCAN+rVV10 single point of a molecule in our DFT code, with a search for lower electronic states (18 atoms): 58 s on 16 vCPUs (AMD EPYC).", "rev-vdW-DF2 single point of a molecule in our DFT code, with a search for lower electronic states (18 atoms): 47 s on 16 vCPUs (AMD EPYC 9755).", "RPBE single point of a molecule in our DFT code, with a search for lower electronic states (18 atoms): 24 s on 16 vCPUs (Intel Xeon 6975P-C).", "HSE06-D3(BJ) single point of a molecule in our DFT code, with a search for lower electronic states (18 atoms): 82 s on 16 vCPUs (AMD EPYC 9755).", "ωB97M-V single point of a molecule in our DFT code, with a search for lower electronic states (18 atoms): 450 s on 16 vCPUs (Intel Xeon).", "r²SCAN+rVV10 single point of the bulk crystal in our DFT code, with a search for lower electronic states (8 atoms): 4 s on 16 vCPUs (AMD EPYC).", "rev-vdW-DF2 single point of the bulk crystal in our DFT code, with a search for lower electronic states (8 atoms): 5 s on 16 vCPUs (AMD EPYC).", "RPBE single point of the bulk crystal in our DFT code, with a search for lower electronic states (8 atoms): 4 s on 16 vCPUs (AMD EPYC).", "HSE06-D3(BJ) single point of the bulk crystal in our DFT code, with a search for lower electronic states (8 atoms): 83 s on 16 vCPUs (AMD EPYC).", "ωB97M-V single point of the bulk crystal in our DFT code, with a search for lower electronic states (8 atoms): 22 s on one H200."]}